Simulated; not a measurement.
{"film": "amorphous SnO₂", "guest": "K", "method": "Plane-wave PAW DFT in our DFT code, at Γ, in fixed periodic cells with one added atom of the guest. Many starts were proposed by a learned potential, and r²SCAN found every structure here, with a cutoff of 330 eV, coarse grids and a held total spin. Energies are single points at those structures, with a free spin and the program's search for lower electronic states, in r²SCAN, r²SCAN+rVV10 and PBEsol at 570 eV, and in HSE06 and DD-PBE0 at 510 eV. (The cutoffs are smooth, and the program's warnings quote their upper ends, 10% higher.) Another method may prefer another site, spin or path than r²SCAN's. DD-PBE0 is PBE0 with 1/ε∞ of exact exchange, here 0.23. A full shell with a wide gap was tested for a magnetic state only in r²SCAN. There is no spin–orbit coupling, and no thermal or zero-point term. A cell's highest filled and lowest empty Kohn–Sham levels are given where they lie at the guest, shifted for its images, which can put them outside the gap.", "cells": "The film is modelled by 6 periodic cells, with no surface, which were chosen from 8 for a low energy and a wide gap. First the learned potential PET-MAD-S 1.6 quenched them from the melt at a median rate of about 60 K/ps, with springs to keep hot anions from pairing. r²SCAN, in an earlier build of our DFT code, then aged each by keeping whichever of over 100 local disturbances lowered it, and r²SCAN+rVV10 relaxed it to zero stress. This record uses 2 of them.", "check_against_measurements": "We found no measured energy of solution or charge level to check these against. Ten ions' bonds in silica, two silicate glasses and As₂Se₃ were a mean of 3.7% from those in X-ray absorption, and mostly too long, which missed our mark of 3%. The measured ions have compensating charges nearby, which these lack, and six are in a glass of another composition.", "known_errors": "Cells scatter by a median 0.14 eV, and in 10 trials another seed's first search moved the stablest energy by a mean of 0.15 eV (each about 6% of a typical one), and at worst by 0.65 eV. In cells four times as large, 9 energies at charge +1 moved by a mean of 0.02 eV (about 1%), 16 at +2 by 0.10 eV (2%), and 10 at higher charges by 0.25 eV (5%), and at worst by 0.53 eV. About a tenth of charged sites have a potential that is centred away from the guest, and can be further off. VASP's r²SCAN, at the same structures, differed from 21 energies of solution by a mean of 0.04 eV (1.5%). A search twice as hard found a site over 0.1 eV lower for 16 of 81 charges, and ended that much higher for 3. Real films have rarer and deeper sites, and other defects, than a few small cells do, and their density may differ.", "film_alone": {"atoms_in_a_cell": {"O": 70, "Sn": 35}, "density_g_per_cm3": 6.86, "r²SCAN_permittivity_at_Γ_as_a_median_of_three_cells": {"static": 14.66, "optical": 4.26}, "gap_at_Γ_eV": {"r²SCAN": 1.22, "r²SCAN+rVV10": 1.19, "PBEsol": 0.62, "HSE06": 2.26, "DD-PBE0": 2.8}}, "definitions": "An energy of solution is that of moving one atom from its own crystal (bcc K, relaxed in each semilocal method on a dense mesh), or from the vacuum, to the lowest site found in a cell. Any electrons go to or from the middle of that method's gap. A real contact sets another Fermi level, and each eV higher adds the charge × 1 eV, so a negative energy needn't mean that the metal dissolves. A charge is the whole cell's, and needn't be the guest's oxidation state. Its images are corrected by Kumagai and Oba's scheme. Charges from 0 to +1 were tried. A learned potential relaxed over 100 starts in a cell, in its voids and its bonds, and at each charge r²SCAN relaxed the lowest few and some others. The guest replaces no atom, so a slow reaction with the film could end lower. A charge has values only if r²SCAN leaves no loose electron, hole or spin in the film in at least half of the cells, though the film's own bonds may take up or give a pair of electrons. A level under 0 or over the gap lies in a band. Two of the film's atoms count as bonded up to 0.33 Å over their covalent radii's sum, unless both are Si, Ge, B or P and they share two or more N, O or C neighbours. A bond is listed as broken or made only if their distance also changes by over 0.5 Å, and a metal's contacts with metals, Si or Ge aren't listed.", "stablest_charge_at_mid-gap": {"r²SCAN": "+1", "r²SCAN+rVV10": "+1", "PBEsol": "+1", "HSE06": "+1", "DD-PBE0": "+1"}, "its_mean_energy_of_solution_eV": {"from_its_crystal": {"r²SCAN": -2.97, "r²SCAN+rVV10": -3.27, "PBEsol": -2.93}, "from_the_free_atom": {"r²SCAN": -3.82, "r²SCAN+rVV10": -4.19, "PBEsol": -3.85, "HSE06": -3.78, "DD-PBE0": -3.78}}, "references'_moments_μB": {"the_free_atom": 1.0}, "methods_agree_on": {"the_sign_from_its_crystal": true, "the_sign_from_the_free_atom": true}, "by_charge": {"+1": {"mean_from_its_crystal_eV": {"r²SCAN": -2.97, "r²SCAN+rVV10": -3.27, "PBEsol": -2.93}, "mean_from_the_free_atom_eV": {"r²SCAN": -3.82, "r²SCAN+rVV10": -4.19, "PBEsol": -3.85, "HSE06": -3.78, "DD-PBE0": -3.78}, "r²SCAN_lowest_sites": {"cell 1": {"charge_correction_in_that_eV": 0.16, "film's_bonds_changed": {"broken": {"Sn–O": 11}, "made": {"Sn–O": 14}}, "neighbours_Å": "O 2.59, O 2.62, O 2.63, O 2.65, O 2.68, O 2.75, O 2.85, O 2.94, O 3.13", "guest's_Bader_charge_e": 0.85, "cell's_moment_μB": 0, "atoms_within_3.6_Å_of_the_guest_xyz": "O -1.31 2.22 0.21; O 0.21 -2.60 0.23; O 0.51 1.83 -1.82; O 2.11 -0.81 1.39; O 1.74 1.95 0.60; O 1.96 -1.15 -1.55; O -2.39 0.35 -1.51; O -1.10 -2.09 -1.75; O -0.62 1.70 2.56; Sn 0.15 3.10 1.30; Sn -1.92 -2.81 -0.07; Sn 0.91 -2.75 -1.86; Sn 1.30 -2.52 1.97; O -0.20 -0.39 -3.44; Sn -2.19 2.34 -1.60"}, "cell 2": {"from_its_crystal_eV": -2.7, "charge_correction_in_that_eV": 0.16, "film's_bonds_changed": "none", "neighbours_Å": "O 2.37, O 2.46, O 2.55, O 2.58, O 2.70, O 2.77, O 2.86, O 2.87, O 2.92, O 3.18", "guest's_Bader_charge_e": 0.8, "cell's_moment_μB": 0, "atoms_within_3.6_Å_of_the_guest_xyz": "O 1.24 -1.06 -1.72; O -1.99 1.33 0.57; O 1.57 0.55 1.93; O 0.93 -2.03 1.30; O 0.19 1.86 -1.95; O 0.29 2.54 1.05; O -1.19 -0.28 2.58; O -2.24 -1.74 0.45; O -2.04 -0.12 -2.07; Sn -0.96 -2.22 1.98; Sn -1.19 2.91 -0.28; Sn -3.16 0.09 -0.33; O 2.72 1.49 -0.69; Sn 2.03 0.67 -2.39; Sn 0.10 1.42 2.90; Sn 2.03 -2.46 -0.61"}}}}, "charges_with_no_value": {"0": "In r²SCAN an electron lies in the film, away from the guest, in most or all of the cells."}, "run_times": ["the guest's starting places, by geometry alone, 2 runs: 6 to 7 s each on 4 vCPUs (Intel Xeon).", "relaxations with a learned potential, and not DFT, 8 runs (106 atoms): 7 to 32 s each on one shared H100.", "relaxations at each charge, in r²SCAN at the searches' cutoff, in our DFT code, 2 runs (106 atoms): 408 to 621 s each on 8 vCPUs (AMD EPYC, Intel Xeon).", "single points in r²SCAN, then r²SCAN+rVV10, then PBEsol, with the search for lower states, in our DFT code, 4 runs (105 to 106 atoms): 115 to 170 s each on 8 vCPUs (AMD EPYC, AMD EPYC 9755).", "single points in HSE06, then DD-PBE0, with the search for lower states, in our DFT code, 2 runs (105 atoms): 25 to 34 s each on one H200.", "relaxations at each charge, in r²SCAN at the searches' cutoff, in our DFT code: 4 s on 4 vCPUs (Intel Xeon).", "single points in HSE06, then DD-PBE0, with the search for lower states, in our DFT code, 2 runs (106 atoms): 34 to 49 s each on one H100.", "relaxations of the film with the guest taken out, in r²SCAN at the searches' cutoff, in our DFT code, 2 runs (105 atoms): 62 to 104 s each on 4 vCPUs (AMD EPYC 9755).", "single points in r²SCAN, with the search for lower states, in our DFT code (105 atoms): 51 s on 8 vCPUs (AMD EPYC 9755).", "the free atom in r²SCAN, in our DFT code (1 atoms): 40 s on 8 vCPUs (AMD EPYC).", "the free atom in r²SCAN+rVV10, in our DFT code (1 atoms): 37 s on 8 vCPUs (AMD EPYC).", "the free atom in PBEsol, in our DFT code (1 atoms): 19 s on 8 vCPUs (AMD EPYC).", "the free atom in HSE06, in our DFT code (1 atoms): 25 s on 8 vCPUs (AMD EPYC).", "the free atom in DD-PBE0, in our DFT code (1 atoms): 42 s on 8 vCPUs (AMD EPYC).", "the guest's own crystal, relaxed in r²SCAN, in our DFT code (1 atoms): 12 s on 8 vCPUs (AMD EPYC).", "the guest's own crystal, relaxed in r²SCAN+rVV10, in our DFT code (1 atoms): 15 s on 8 vCPUs (AMD EPYC).", "the guest's own crystal, relaxed in PBEsol, in our DFT code (1 atoms): 11 s on 8 vCPUs (AMD EPYC)."]}